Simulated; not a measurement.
{"formula": "CaGa3", "space_group": "P6_3/mmc", "property": "relaxed structure and formation energy", "method": {"name": "r²SCAN", "program": "dft", "known_error": "On alloys and other crystals with few anions or none in our tests, it missed measured formation enthalpies by 0.05 eV per atom and volumes by 1.5% on average. Its competing phases and elements may have used any of our builds. Put on one zero, their energies agreed within 0.13 meV per atom in nine of ten, but about one magnetic run in fifty ended in another state."}, "notes": ["The hull is built from a list of measured and predicted phases of these elements, in the same method. Most of those were relaxed by a learned potential and then loosely by DFT, which in a few left the potential's cell as it was.", "The states at the Fermi level are averaged over about 0.1 eV.", "The formation energy is relative to fcc Ca and α-Ga."], "structure": {"cell": {"a": 6.552, "c": 4.435}, "sites": [["Ca", "2c", "1/3", "2/3", 0.25], ["Ga", "6h", 0.8577, 0.7154, 0.25]], "relaxed_in": "r²SCAN", "before_relaxation": {"source": "a calculated one from the Alexandria database", "space_group": "P6_3/mmc", "cell": {"a": 6.373, "c": 4.765}, "sites": [["Ca", "2c", "1/3", "2/3", 0.25], ["Ga", "6h", 0.854, 0.708, 0.25]]}}, "values": {"formation_energy_eV_per_atom": -0.379, "energy_above_hull_meV_per_atom": 110, "cohesive_energy_eV_per_atom": 3.03, "band_gap_eV": 0.0, "states_at_fermi_level_per_eV_per_atom": 0.51, "unenhanced_sommerfeld_coefficient_mJ_per_K2_per_mol_of_atoms": 1.21, "density_g_per_cm3": 5.02, "volume_Å3_per_atom": 20.61, "magnetic_order": "none", "dimensions_of_bonding": 3, "is_polar": false, "nearest_neighbours_Å": {"Ga–Ga": 2.74, "Ca–Ga": 3.1}, "neighbours": {"Ca": "12 Ga (6 at 3.10 and 6 at 3.29 Å) [distorted anticuboctahedron]", "Ga": "6 Ga (4 at 2.74 and 2 at 2.80 Å) and 4 Ca (2 at 3.10 and 2 at 3.29 Å)"}, "lowest_mixture_of_other_formulas": [{"formula": "CaGa4", "space_group": "I4/mmm", "share_of_atoms": 0.625, "formation_energy_eV_per_atom": -0.422, "structure_is_from": "the Materials Project"}, {"formula": "CaGa2", "space_group": "P6_3/mmc", "share_of_atoms": 0.375, "formation_energy_eV_per_atom": -0.601, "structure_is_from": "the Materials Project"}], "energy_above_that_mixture_meV_per_atom": 110}, "notes_on_the_results": {"notes": ["DFT reaches this structure both by itself and after a learned potential has taken the relaxation's first steps. No distortion of lower symmetry was looked for, except any that an order of spins or orbitals brings, so the crystal may be unstable against one.", "Learned potentials relaxed some other structures of this formula and put them higher, and DFT didn't calculate them. The nearest is in space group Pm-3m, and is estimated to lie about 100 meV per atom higher.", "The relaxed crystal is itself among the listed phases, one built by analogy.", "No moments survive from a start with parallel spins."]}, "run_times": {"relaxation_and_ground_state": ["The learned potential PET-MAD, first guess at the structure, which DFT may not use (8 atoms): 12 s on 4 vCPUs (AMD EPYC).", "r²SCAN single point, 5 runs (8 atoms): from 7 s (80 k-points, spin-polarised) to 12 s (704 k-points) on 4 vCPUs (AMD EPYC), summing to 47 s.", "r²SCAN relaxation, 3 runs (8 atoms): from 16 s (288 k-points, 6 steps) to 22 s (324 k-points, 10 steps) on 4 vCPUs (AMD EPYC), summing to 55 s.", "r²SCAN relaxation (8 atoms, 704 k-points, 5 steps): 7 s on 16 vCPUs (AMD EPYC).", "r²SCAN single point with band energies (8 atoms, 324 k-points, bands at 130 k-points): 13 s on 4 vCPUs (AMD EPYC).", "Together these used 10 vCPU-minutes."]}}